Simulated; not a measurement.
{"formula": "InAlP2", "space_group": "I-42d", "property": "an insulator's band gap by Slater's half-occupation idea, a semilocal stand-in for GW", "method": {"name": "the DFT-1/2 method, starting from the crystal as relaxed in r²SCAN", "program": "VASP 6.6.1; Quantum ESPRESSO 7.5 for the free atoms' tabulated potentials", "run_in": "PBEsol-1/2", "in_general": "Ferreira, Marques and Teles's method (2008) adds to PBEsol the change in an atom's potential on losing half an electron, cut off to give the widest gap. It is self-consistent, without spin–orbit coupling. Against Tran and Blaha's measured gaps (2017), ours average 0.3 eV too wide for 32 semiconductors (at worst 1.0), and too narrow for five wide-gap oxides (0.5), seven wide-gap halides (1.0), and copper(I) oxide and halides (0.9). Quantum ESPRESSO's atomic code gives that change in the potential, and VASP the levels. Our own scripts trim the change, add it to the PAW data, choose the shells and radii, and find the band edges.", "caveats": ["Its base functional and its rule for d shells were kept here partly because the alternatives overshot measured gaps further, and this crystal may have been among those compared.", "The real crystal is zinc blende with In and Al at random. This is an ordered model of it, of the chalcopyrite type."]}, "structure": {"cell": {"a": 5.691, "c": 11.327}, "sites": [["In", "4a", 0, 0, 0], ["Al", "4b", 0, 0, 0.5], ["P", "8d", 0.2773, 0.25, 0.125]], "relaxed_in": "r²SCAN", "starting_structure": "a calculated one from the Alexandria database"}, "values": {"band_gap_in_PBEsol-1/2_in_eV": 2.88, "excess_of_the_least_direct_gap_over_the_band_gap_in_PBEsol-1/2_in_eV": 0}, "notes_on_the_results": {"notes": ["Band gap in PBEsol-1/2, by VASP, on the structure that r²SCAN gave: 2.88 eV, direct, at Γ.", "In plain PBEsol, the valence top's projection on the atoms' orbitals is 84% P p. Half an electron was taken from P 3p.", "The radius was scanned on a coarser k-mesh, where plain PBEsol gives a gap of 1.55 eV. With P 3p's potential cut off at 1.69, 1.98 and 2.31 Å, the gap is 2.54, 2.86 and 2.72 eV, so 2.04 Å was taken, at the peak of a curve through those.", "With the correction, the projection is 85% P p at the valence top, and 49% P s, 34% In s and 11% Al s at the conduction bottom.", "Band gap in r²SCAN itself, by our DFT code in the ground state: 2.00 eV, direct, at Γ."]}, "run_times": {"this_calculation": ["VASP, PBEsol-1/2 ground state and band-edge search, with the coarser runs that choose the correction (8 atoms, 75 k-points): 92 s on 16 vCPUs (Intel Xeon)."]}}